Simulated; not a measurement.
{"formula": "BaAuGe3", "space_group": "I4mm", "property": "Mössbauer parameters", "of": {"nucleus": "197Au"}, "method": {"name": "r²SCAN", "program": "dft", "known_error": "Those of linear gold(I) were 11 to 38% too small, and those of square-planar gold(III) up to 1.9 mm/s off, most of all where the measured one is near zero."}, "notes": ["Spin–orbit coupling is left out, which can move the gradients at and beside Au. In our tests it moved some heavy elements' by next to nothing, and Bi's in Bi₂Se₃ by over half.", "The line was fitted to shifts from −1.47 to +2.45 mm/s, so one outside that range may be further off."], "values": {"sites": {"Au": {"isomer_shift_mm_per_s": null, "quadrupole_splitting_mm_per_s": -0.29, "Vzz_1e21_V_per_m2": -2.75, "asymmetry": 0, "Vzz_axis": "along c (towards a neighbouring Ge)"}}}, "structure": {"cell": {"a": 4.694, "c": 10.323}, "sites": [["Ba", "2a", 0, 0, 0], ["Au", "2a", 0, 0, 0.3597], ["Ge", "2a", 0, 0, 0.6153], ["Ge", "4b", 0, 0.5, 0.2454]], "relaxed_in": "r²SCAN", "starting_structure": "a calculated one from the Open Quantum Materials Database"}, "ground_state": {"method": "r²SCAN", "program": "dft", "energy_above_hull_meV_per_atom": 11, "magnetic_order": "none"}, "notes_on_the_results": {"notes": ["The parameters are for atoms at rest. Velocities are for the γ ray of 77.3 keV. The splitting has the sign of eQVzz, for the ground level's tabulated quadrupole moment Q of +547 mb (Stone, IAEA, INDC(NDS)-0833, 2021).", "At Au the isomer shift comes out as +2.75 mm/s.", "By Löwdin's projections in the DFT code, Au's d orbitals hold 9.53 electrons, and dxy + dx²−y² − (dxz + dyz)/2 − dz² is −0.04, with z along the axis of Vzz. These counts move charge from anions to cations, so they compare only between sites with like neighbours, and to about 0.03 electron. A positive imbalance makes Vzz more positive, but uneven p orbitals, which aren't counted, often outweigh it.", "The isomer shift is against a source in Pt, from the density at the nucleus by a straight line that is fitted to the measured shifts of 12 sites. It misses those by nearly a fifth of their range, so the shift isn't given as a value."]}, "run_times": {"this_property": ["r²SCAN single point with electric field gradients (5 atoms, 3,888 k-points): 71 s on 4 vCPUs (Intel Xeon).", "r²SCAN single point with electric field gradients on a coarser k-mesh as a check (5 atoms, 1,600 k-points): 33 s on 4 vCPUs (Intel Xeon).", "r²SCAN single point (5 atoms, 864 k-points): 21 s on 4 vCPUs (AMD EPYC).", "Together these used 8.3 vCPU-minutes."]}}